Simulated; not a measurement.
{"series": "In in conducting borides, oxides and phosphides, on a metal's site", "what_changes": "the host", "about": "These values are gathered from the members' own records, and the series may have further members that aren't given here. A pair of members is compared in the methods that have both. The methods disagree on it if two put it in opposite orders, each by more than any stated margin, and it's otherwise too close to tell if one is within that margin. Signs are counted likewise. A percentage is null where the mean size is within the margin. Agreement between methods doesn't show that they're right.", "quantities": [{"quantity": "the solution energy from the guest's element, with the replaced atom going to its own pure element, in eV", "methods_and_checks": [{"for": ["TiB₂ (Ti site)", "ZrB₂ (Zr site)", "NbB₂ (Nb site)", "MoP (Mo site)", "TaB₂ (Ta site)", "IrO₂ (Ir site)"], "about": "Calculated in the DFT code at 0 K, at r²SCAN's structures, which began from a learned potential's search. The other methods are single points. These solution energies haven't been checked against measurements."}, {"for": ["RuO₂ (Ru site)"], "about": "The other methods are single points. These solution energies haven't been checked against measurements."}], "members": [{"member": "TiB₂ (Ti site)", "note": "Its own record lists a doubt.", "r²SCAN": 6.91, "PBEsol": 6.93, "RPBE": 6.79, "optB86b-vdW": 6.9}, {"member": "ZrB₂ (Zr site)", "note": "Its own record lists a doubt.", "r²SCAN": 5.68, "PBEsol": 5.72, "RPBE": 5.67, "optB86b-vdW": 5.73}, {"member": "NbB₂ (Nb site)", "note": "Its own record lists a doubt.", "r²SCAN": 5.42, "PBEsol": 5.54, "RPBE": 5.48, "optB86b-vdW": 5.44}, {"member": "MoP (Mo site)", "r²SCAN": 4.11, "PBEsol": 4.28, "RPBE": 4.16, "optB86b-vdW": 4.17}, {"member": "RuO₂ (Ru site)"}, {"member": "TaB₂ (Ta site)", "note": "Its own record lists a doubt.", "r²SCAN": 5.45, "PBEsol": 5.54, "RPBE": 5.4, "optB86b-vdW": 5.41}, {"member": "IrO₂ (Ir site)", "r²SCAN": -1.47, "PBEsol": -1.27, "RPBE": -1.42, "optB86b-vdW": -1.3}]}, {"quantity": "the migration barrier of the guest and a vacancy as a pair, along the easiest direction, in eV", "methods_and_checks": [{"for": ["TiB₂ (Ti site)", "ZrB₂ (Zr site)", "NbB₂ (Nb site)", "MoP (Mo site)", "TaB₂ (Ta site)", "IrO₂ (Ir site)"], "about": "Calculated in the DFT code at 0 K, at r²SCAN's structures, which began from a learned potential's search. The other methods are single points. In compounds, activation energies were on average 51% off the measured ones, and 9 of 10 were too high. That misses our mark for the values."}, {"for": ["RuO₂ (Ru site)"], "about": "The other methods are single points. In compounds, activation energies were on average 51% off the measured ones, and 9 of 10 were too high. That misses our mark for the values."}], "members": [{"member": "TiB₂ (Ti site)", "note": "Its own record lists a doubt.", "r²SCAN": 5.69, "PBEsol": 5.79, "RPBE": 5.42, "optB86b-vdW": 5.59}, {"member": "ZrB₂ (Zr site)", "note": "Its own record lists a doubt.", "r²SCAN": 5.19, "PBEsol": 5.36, "RPBE": 5.08, "optB86b-vdW": 5.18}, {"member": "NbB₂ (Nb site)", "note": "Its own record lists a doubt.", "r²SCAN": 5.62, "PBEsol": 5.88, "RPBE": 5.47, "optB86b-vdW": 5.53}, {"member": "MoP (Mo site)", "note": "Its own record lists a doubt.", "r²SCAN": 3.92, "PBEsol": 4.11, "RPBE": 3.78, "optB86b-vdW": 3.94}, {"member": "RuO₂ (Ru site)"}, {"member": "TaB₂ (Ta site)", "note": "Its own record lists a doubt.", "r²SCAN": 5.75, "PBEsol": 5.93, "RPBE": 5.47, "optB86b-vdW": 5.55}, {"member": "IrO₂ (Ir site)", "note": "Its own record lists a doubt.", "r²SCAN": 4.83, "PBEsol": 4.61, "RPBE": 4.02, "optB86b-vdW": 4.47}]}, {"quantity": "the activation energy at a fixed concentration of vacancies, in eV", "methods_and_checks": [{"for": ["TiB₂ (Ti site)", "ZrB₂ (Zr site)", "NbB₂ (Nb site)", "MoP (Mo site)", "TaB₂ (Ta site)", "IrO₂ (Ir site)"], "about": "Calculated in the DFT code at 0 K, at r²SCAN's structures, which began from a learned potential's search. The other methods are single points. In compounds, activation energies were on average 51% off the measured ones, and 9 of 10 were too high. That misses our mark for the values."}, {"for": ["RuO₂ (Ru site)"], "about": "The other methods are single points. In compounds, activation energies were on average 51% off the measured ones, and 9 of 10 were too high. That misses our mark for the values."}], "members": [{"member": "TiB₂ (Ti site)", "note": "Its own record lists a doubt.", "r²SCAN": 5.47, "PBEsol": 5.56, "RPBE": 5.19, "optB86b-vdW": 5.35}, {"member": "ZrB₂ (Zr site)", "note": "Its own record lists a doubt.", "r²SCAN": 5.06, "PBEsol": 5.21, "RPBE": 4.93, "optB86b-vdW": 5.03}, {"member": "NbB₂ (Nb site)", "note": "Its own record lists a doubt.", "r²SCAN": 5.42, "PBEsol": 5.69, "RPBE": 5.28, "optB86b-vdW": 5.34}, {"member": "MoP (Mo site)", "note": "Its own record lists a doubt.", "r²SCAN": 3.53, "PBEsol": 3.74, "RPBE": 3.39, "optB86b-vdW": 3.57}, {"member": "RuO₂ (Ru site)"}, {"member": "TaB₂ (Ta site)", "note": "Its own record lists a doubt.", "r²SCAN": 5.56, "PBEsol": 5.76, "RPBE": 5.29, "optB86b-vdW": 5.37}, {"member": "IrO₂ (Ir site)", "note": "Its own record lists a doubt.", "r²SCAN": 4.8, "PBEsol": 4.59, "RPBE": 3.99, "optB86b-vdW": 4.45}]}, {"quantity": "the binding energy of the lowest pair of the guest and a vacancy, positive where they attract, in eV", "methods_and_checks": [{"for": ["TiB₂ (Ti site)", "ZrB₂ (Zr site)", "NbB₂ (Nb site)", "MoP (Mo site)", "TaB₂ (Ta site)", "IrO₂ (Ir site)"], "about": "Calculated in the DFT code at 0 K, at r²SCAN's structures, which began from a learned potential's search. The other methods are single points. In compounds, activation energies were on average 51% off the measured ones, and 9 of 10 were too high. That misses our mark for the values."}, {"for": ["RuO₂ (Ru site)"], "about": "The other methods are single points. In compounds, activation energies were on average 51% off the measured ones, and 9 of 10 were too high. That misses our mark for the values."}], "members": [{"member": "TiB₂ (Ti site)", "note": "Its own record lists a doubt.", "r²SCAN": 0.22, "PBEsol": 0.23, "RPBE": 0.24, "optB86b-vdW": 0.23}, {"member": "ZrB₂ (Zr site)", "note": "Its own record lists a doubt.", "r²SCAN": 0.13, "PBEsol": 0.14, "RPBE": 0.15, "optB86b-vdW": 0.15}, {"member": "NbB₂ (Nb site)", "note": "Its own record lists a doubt.", "r²SCAN": 0.2, "PBEsol": 0.18, "RPBE": 0.19, "optB86b-vdW": 0.19}, {"member": "MoP (Mo site)", "note": "Its own record lists a doubt.", "r²SCAN": 0.39, "PBEsol": 0.37, "RPBE": 0.38, "optB86b-vdW": 0.37}, {"member": "RuO₂ (Ru site)"}, {"member": "TaB₂ (Ta site)", "note": "Its own record lists a doubt.", "r²SCAN": 0.19, "PBEsol": 0.18, "RPBE": 0.18, "optB86b-vdW": 0.18}, {"member": "IrO₂ (Ir site)", "note": "Its own record lists a doubt.", "r²SCAN": 0.03, "PBEsol": 0.02, "RPBE": 0.02, "optB86b-vdW": 0.02}]}]}